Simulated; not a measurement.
{"formula": "BaCuSeF", "space_group": "P4/nmm", "property": "the gap in a hybrid that is tuned to an exact condition in this crystal", "method": {"name": "an optimally tuned hybrid, starting from the crystal as relaxed in r²SCAN", "program": "Our DFT code; Quantum ESPRESSO 7.5 and the patched development version 8.0dev_s227 for the tuning; Wannier90 4.0.3", "run_in": "an optimally tuned hybrid with spin–orbit coupling", "in_general": "It is a PBE-based variant of Wing et al.'s hybrid (arXiv:2012.03278). Exact exchange has a share 1/ε∞ at long range. At short range it is tuned until removing an electron from a valence Wannier function costs its level's depth. Elements beyond Ni bring spin–orbit coupling. On 16 simple solids' measured cells, ours missed measured gaps by 0.13 eV on average, 0.4 at worst, allowing for omitted zero-point motion. Quantum ESPRESSO gives the energies, Wannier90 the function, pydefect the images' term and our DFT code the bands. Our own scripts find the share and the function's level and spread, and take spin–orbit coupling and off-mesh edges from a simpler hybrid.", "caveats": ["With r²SCAN's permittivity in place of a hybrid's, this version's gaps lay 0.1 eV under the published method's on average in 16 solids, and 0.3 eV under at most."]}, "notes": ["The crystal as relaxed in r²SCAN was calculated, with no atom moved, in a hybrid based on PBE whose share of exact exchange changes smoothly with the distance between electrons, from one value to another, and is half-way at 1.3 Å. That distance, set by a range parameter of 0.2 per bohr, is held fixed. Quantum ESPRESSO and Wannier90 tuned the share, and our DFT code gave the bands.", "The share at short range was tuned on a Wannier function of the topmost isolated valence bands (5 per formula unit), the one whose mean level was highest in a first trial. Its centre is at Cu, and its spread is 2.41 Å²."], "values": {"band_gap_by_the_optimally_tuned_hybrid_in_eV": 2.91, "excess_of_the_least_direct_gap_over_the_band_gap_by_the_optimally_tuned_hybrid_in_eV": 0, "tuned_share_of_exact_exchange_at_short_range_in_%": 25.9, "spread_of_the_Wannier_function_that_it's_tuned_on_in_Å²": 2.41}, "structure": {"origin_choice": 2, "cell": {"a": 4.221, "c": 9.17}, "sites": [["Ba", "2c", 0.25, 0.25, 0.3288], ["Cu", "2a", 0.75, 0.25, 0], ["Se", "2c", 0.25, 0.25, 0.8483], ["F", "2b", 0.75, 0.25, 0.5]], "relaxed_in": "r²SCAN", "starting_structure": "a calculated one from the Materials Project"}, "notes_on_the_results": {"notes": ["At long range the share is 18.4%, the inverse of the electronic permittivity, which by perturbation theory in r²SCAN is 5.45, the mean of the principal values 4.26, 6.04 and 6.04.", "In exact theory, taking an electron out of the highest filled level costs just that level's depth. A solid's bands are too spread out to show whether a hybrid obeys this, so it is asked of the function. In a cell of 32 atoms, with 0.43 eV added for the hole's periodic images, taking the electron out cost 0.13 eV more than the depth at a share of 23%, and 0.05 eV less than the depth at a share of 27%. A straight line through those gives the tuned share, 25.9%. An error of a tenth in the images' term would move that by 1.0 points.", "Band gap in the tuned hybrid, with spin–orbit coupling: 2.91 eV, direct, at Γ. Without the coupling the band gap is 2.99 eV."]}, "run_times": {"this_calculation": ["Our DFT code, r²SCAN DFPT permittivity and Born charges with their ground state (8 atoms, 100 k-points, further k-points of its own for the field's response): 78 s on 4 vCPUs (AMD EPYC).", "pydefect, image-charge correction: 1 s on 4 vCPUs (AMD EPYC).", "Our DFT code, PBE-based global hybrid single point (8 atoms, 64 k-points): 13 s on 16 vCPUs (AMD EPYC).", "Our DFT code, range-separated hybrid single point (8 atoms, 64 k-points): 15 s on 16 vCPUs (AMD EPYC).", "Our DFT code, r²SCAN+SOC single point with band energies (8 atoms, 75 k-points, with a search for the band edges over many further k-points): 8 s on 16 vCPUs (Intel Xeon).", "Our DFT code, PBE-based global hybrid+SOC single point (8 atoms, 64 k-points): 1.8 min on 16 vCPUs (AMD EPYC)."]}}